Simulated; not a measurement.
{"formula": "Sc6Ni2Au", "space_group": "Immm", "property": "electric field gradients and quadrupole couplings", "method": {"name": "r²SCAN", "program": "our DFT code", "known_error": "These runs use's own PAW data, which differ from the ground state's."}, "notes": ["The gradients are for atoms at rest. Vzz is the tensor's principal value of largest size. A coupling is the size of eQVzz/h, for the isotope's tabulated quadrupole moment Q (Stone, IAEA, INDC(NDS)-0833, 2021). A site's number counts its element's sites in the structure's order.", "Spin–orbit coupling is left out, which can move the gradients at and beside Au. In our tests it moved some heavy elements' by next to nothing, and Bi's in Bi₂Se₃ by over half."], "caution": "Some of these results are doubtful; see the notes after them.", "structure": {"cell": {"a": 8.72, "b": 8.809, "c": 9.141}, "sites": [["Sc", "8l", 0, 0.3001, 0.2391], ["Sc", "8m", 0.2031, 0, 0.1716], ["Sc", "8n", 0.2834, 0.3154, 0], ["Ni", "4g", 0, 0.1472, 0], ["Ni", "4i", 0, 0, 0.3734], ["Au", "2b", 0, 0.5, 0.5], ["Au", "2d", 0.5, 0, 0.5]], "relaxed_in": "r²SCAN", "starting_structure": "a calculated one from the Alexandria database"}, "values": {"sites": {"Sc1": {"Vzz_1e21_V_per_m2": 2.87, "asymmetry": 0.54, "isotope": "45Sc", "quadrupole_coupling_size_MHz": 15.3, "highest_NQR_line_MHz": 3.17}, "Sc2": {"Vzz_1e21_V_per_m2": -1.52, "asymmetry": 0.95, "isotope": "45Sc", "quadrupole_coupling_size_MHz": 8.07, "highest_NQR_line_MHz": 1.56}, "Sc3": {"Vzz_1e21_V_per_m2": -3.29, "asymmetry": 0.38, "isotope": "45Sc", "quadrupole_coupling_size_MHz": 17.5, "highest_NQR_line_MHz": 3.69}, "Ni1": {"Vzz_1e21_V_per_m2": 7.56, "asymmetry": 0.77, "isotope": "61Ni", "quadrupole_coupling_size_MHz": 29.6, "highest_NQR_line_MHz": 16.2}, "Ni2": {"Vzz_1e21_V_per_m2": -3.97, "asymmetry": 0.65, "isotope": "61Ni", "quadrupole_coupling_size_MHz": 15.5, "highest_NQR_line_MHz": 8.31}, "Au1": {"Vzz_1e21_V_per_m2": -3.21, "asymmetry": 0.53, "Vzz_axis": "along a", "isotope": "197Au", "quadrupole_coupling_size_MHz": 42.5, "highest_NQR_line_MHz": 22.2}, "Au2": {"Vzz_1e21_V_per_m2": -10.6, "asymmetry": 0.15, "Vzz_axis": "along a", "isotope": "197Au", "quadrupole_coupling_size_MHz": 140, "highest_NQR_line_MHz": 70.5}}}, "ground_state": {"method": "r²SCAN", "program": "our DFT code", "energy_above_hull_meV_per_atom": 22, "magnetic_order": "none"}, "notes_on_the_results": {"notes": ["By Löwdin's projections in our DFT code, Au1's d orbitals hold 9.53 electrons, and dxy + dx²−y² − (dxz + dyz)/2 − dz² is 0.00, with z along the axis of Vzz; Au2's d orbitals hold 9.54 electrons, and dxy + dx²−y² − (dxz + dyz)/2 − dz² is 0.00, with z along the axis of Vzz. These counts move charge from anions to cations, so they compare only between sites with like neighbours, and to about 0.03 electron. A positive imbalance makes Vzz more positive, but uneven p orbitals, which aren't counted, often outweigh it.", "The gradient at Au1 and Au2 is less sure than the known error says. Those of linear gold(I) were 11 to 38% too small, and those of square-planar gold(III) up to 1.9 mm/s off, most of all where the measured one is near zero.", "The gradient at Ni1 and Ni2 is less sure than the known error says. In our repeats of gradients over 0.3 × 10²¹ V/m² that passed our other checks, our DFT code's and VASP's sizes differed by over a quarter at 17 of 48 sites of Ni, against 4% of the sites of most other elements.", "At Sc1, Sc2, Sc3, Ni1 and Ni2, a coarser mesh of k-points may change the gradient by up to a quarter, or by 0.04 × 10²¹ V/m² where it is small.", "Where the asymmetry is near 1, Vzz's sign and axis say little."]}, "run_times": {"this_property": ["Our DFT code, r²SCAN single point with electric field gradients (18 atoms, 576 k-points): 2.9 min on 4 vCPUs (Intel Xeon).", "Our DFT code, r²SCAN single point with electric field gradients on a coarser k-mesh as a check (18 atoms, 256 k-points): 85 s on 4 vCPUs (Intel Xeon).", "Our DFT code, r²SCAN single point (18 atoms, 256 k-points): 40 s on 16 vCPUs (Intel Xeon).", "Together these used 28 vCPU-minutes."]}}